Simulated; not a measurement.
{"formula": "Tb3ONSe2", "space_group": "C2/m", "property": "point defect", "of": {"defect": "Zr on Tb's site", "site": ["Tb", "4i", 0.3926, 0, 0.0555]}, "method": {"name": "r²SCAN supercell at one k-point, searched from several starting structures in PBEsol, corrected for its size, and set against HSE06's band edges", "program": "VASP 6.6.1, with our DFT code for the band edges and the permittivity, and pydefect 0.10.1 for the correction"}, "notes": ["Charges from +1 to −1 were calculated, in a supercell of 56 atoms whose images lie 9.7 Å apart. There, at one mean-value k-point, away from Γ, VASP relaxed twelve defect structures with PBEsol, and then, with r²SCAN, the best at each charge that the defect held. A relaxation stops, often at its first step in the second functional, once it is predicted to gain under 4 meV more in the first or 8 meV in the second, and that gain is counted. One that runs out of steps may have up to 50 meV left. The size correction (after Kumagai and Oba) uses a static permittivity of 13.0 to 16.6 by axis. Of three sites it is on the one that is lowest at a charge of +1, by 0.26 and 0.37 eV in PBEsol. Its other charges were started only there, and on another site its levels may differ.", "Aligned by the mean electrostatic potential, HSE06's valence-band top lies 0.35 eV below r²SCAN's, and its conduction-band bottom 0.13 eV above r²SCAN's, whose gap is 2.45 eV with the supercell's settings. The 4f electrons of Tb are held in the core, so any band edge, level or trapping that they would bring is left out. Unless it is said below, a deep level stays put while those edges move, so its depth changes by that edge's shift.", "The remaining notes are on the crystal's structure and ground state.", "Tb is calculated as trivalent, with its 4f electrons held in the core, so their moment and levels are left out. Its PAW file is pslibrary's, regenerated with an added f projector that was set by agreement with VASP.", "Tb's filled 4f level can really lie above the anions' bands, and narrow the gap greatly.", "The gap in r²SCAN is usually too narrow, unless a real 4f level lies inside it."], "caution": "Some of these results are doubtful; see the notes after them.", "values": {"host_band_gap_eV": 2.94, "stable_charges": [1, 0], "further_charges_may_be_stable": true, "transition_levels": [{"charges": "+1/0", "above_valence_band_eV": null, "below_conduction_band_eV": null}], "formation_energy_with_fermi_level_at_valence_band_top_eV": {"+1": -1.33, "0": null}, "formation_energy_with_fermi_level_in_mid_gap_eV": 0.14, "growth_for_these_energies": {"favours_the_defect": "most", "chemical_potentials_from_elements_at_0_K_eV": {"Zr": -1.68, "Tb": -1.81}, "in_equilibrium_with": ["solid Tb₄N₂Se₃ from the Materials Project", "solid ZrN from our own calculations", "solid Tb₃NSe₃ (structure by analogy)"]}, "unpaired_electrons_outside_4f_shells": {"+1": 0, "0": 1}}, "structure": {"cell": {"a": 15.548, "b": 3.914, "c": 9.753, "beta": 98.17}, "sites": [["Tb", "4i", 0.0476, 0, 0.2586], ["Tb", "4i", 0.1943, 0, 0.675], ["Tb", "4i", 0.3926, 0, 0.0555], ["O", "4i", 0.4627, 0, 0.8623], ["N", "4i", 0.0952, 0, 0.811], ["Se", "4i", 0.2141, 0, 0.1497], ["Se", "4i", 0.3702, 0, 0.5289]], "relaxed_in": "r²SCAN", "starting_structure": "a calculated one from the Materials Project"}, "ground_state": {"method": "r²SCAN", "program": "our DFT code", "energy_above_hull_meV_per_atom": 2, "magnetic_order_without_4f_moments": "none"}, "notes_on_the_results": {"notes": ["It isn't known whether the defect can turn negative.", "At a charge of +1, it has 2 N at 2.12 Å, 2 O at 2.13 to 2.16 Å and 3 Se at 3.08 to 3.19 Å, where Tb had 2 O at 2.28 to 2.31 Å, 2 N at 2.34 Å and 3 Se at 3.05 to 3.10 Å. At a charge of 0 the defect has the localised electron. 27% of its orbital is on one Tb, with 41% in all on three more Tb, up to 7.8 Å away. The first Tb's bond to N, of 2.24 Å, lengthens by 0.10 Å, and its 5 bonds to Se, of 2.83 to 3.20 Å, lengthen by between 0.05 and 0.12 Å.", "The competing phases have Tb only as trivalent, so a real phase with another valence could raise the defect's least cost. These energies put the crystal 2 meV per atom above its competing phases of other formulas, which is within the functional's error, so it is taken as level with them, which narrows the chemical potentials' range or fixes them.", "Where Zr has a partly filled d or f shell, its levels are less sure, since r²SCAN misplaces such a shell. At a charge of −1 the extra electrons spread widely from each of the search's usual starting structures that settled in PBEsol, whose conduction band lies too low. So four distorted starting structures were relaxed again at a k-point where that band lies 0.32 eV higher. None gave a settled structure with those electrons localised in the gap. A DX centre isn't ruled out.", "These further numbers aren't settled. The distortion that traps the electron costs 0.47 eV, so that its light would peak at 2.34 eV.", "At a charge of 0 the electron is loosely trapped. In our tests such ones came out up to 1.1 eV deeper than in HSE06, so that charge's energy and levels aren't settled.", "These numbers aren't settled, and are only for information. With the Fermi level at the valence-band top, the formation energy came out at 1.48 eV at a charge of 0. A localised carrier's energy is from an orbital of the distorted cell without it, and moves with its band edge from r²SCAN to HSE06. Counted from the valence-band top, the runs put the level (+1/0) at 2.81 eV.", "N₂ and O₂ are taken as no richer than at 1000 K and 1 bar, and all else is at 0 K. With the Fermi level less than 1.33 eV above the valence-band top its energy is below zero, so it would form until it had pushed the Fermi level back.", "Only the nearest neighbours are listed, so longer bonds may be left out. HSE06 often makes so wide a gap too narrow, by a few tenths of an eV or, in the widest, by over 2 eV, so levels may lie further from one edge or both than is given, and one just inside the true gap may be missed. The edges' error also passes into the formation energies of charged states, and of those with a shallow or localised carrier."], "on_the_method": {"known_error": "Twenty donors' levels were 0.15 eV from measured ones on average, but the seven deeper than 0.1 eV were 0.4 off and the worst 1.4; formation energies were 0.5 eV off for Schottky and Frenkel pairs, nearly all in halides, and a like calculation of neutral oxygen vacancies was 0.8 eV off."}}, "run_times": {"this_property": ["Our DFT code, r²SCAN single point (14 atoms, 36 k-points): 11 s on 4 vCPUs (AMD EPYC).", "Our DFT code, HSE06 single point with band energies (14 atoms, 36 k-points, bands at 2 k-points): 2.6 min on 16 vCPUs (AMD EPYC).", "Our DFT code, r²SCAN single point with band energies (14 atoms, 81 k-points, bands at 4 k-points): 24 s on 4 vCPUs (AMD EPYC).", "Our DFT code, r²SCAN DFPT Γ-point phonons, permittivity and Born charges with their ground state (14 atoms, 60 k-points, 768-point k-mesh for the field's response in a reduced basis): 24 min on 16 vCPUs (AMD EPYC).", "pydefect, finite-size charge corrections, 14 runs: 2 to 4 s each on 4 vCPUs (Intel Xeon), summing to 33 s.", "Its runs, timed or not, include those on the perfect crystal, and any on an element, but not those behind its hull of competing phases."]}}